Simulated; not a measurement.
{"formula": "K3US4", "space_group": "P2/c", "property": "band gap", "method": {"name": "HSE06, without phonons or spin–orbit coupling", "program": "dft", "known_error": "We have no test on such magnets, and in our tests on four magnetic dioxides of actinides HSE06 missed the measured gap by 0.3 eV on average."}, "notes": ["Spin–orbit coupling, which is left out, splits a partly filled f shell, and may change this gap markedly.", "Coordinates of k are in the reciprocal axes of the conventional cell.", "The remaining notes are on the crystal's structure and ground state.", "A partly filled 5f shell has several states in r²SCAN, and a calculation can end in one that is up to 0.1 eV per atom above the lowest, with another gap and another ranking of the magnetic orders.", "The ground state's moments on uranium are the spins alone, without the orbital moments that spin–orbit coupling brings. The real moments on uranium, and their order, may be quite different, or they may vanish.", "r²SCAN puts the filled 5f levels of uranium too high and the empty ones too low, so the real gap may be much wider than r²SCAN's.", "r²SCAN+rVV10 can choose the wrong magnetic order, or give one to a crystal that really has none."], "values": {"band_gap_eV": 2.66, "gap_type": "indirect, but nearly direct", "valence_top_at": "zone-boundary point k = (0, 0.5, 0.5)", "conduction_bottom_at": "zone-boundary point k = (0.5, 0, 0)", "least_direct_gap_eV": 2.68, "least_direct_gap_at": "zone-boundary point k = (0.5, 0.5, 0)", "band_gap_with_spin_orbit_eV": null}, "structure": {"cell": {"a": 7.674, "b": 8.683, "c": 7.171, "beta": 109.56}, "sites": [["K", "2e", 0, 0.1169, 0.25], ["K", "2e", 0, 0.613, 0.25], ["K", "2f", 0.5, 0.3852, 0.25], ["U", "2f", 0.5, 0.8773, 0.25], ["S", "4g", 0.2801, 0.3269, 0.5425], ["S", "4g", 0.3063, 0.0998, 1.0003]], "relaxed_in": "r²SCAN+rVV10", "starting_structure": "a calculated one from the Alexandria database"}, "ground_state": {"method": "r²SCAN+rVV10", "program": "dft", "energy_above_hull_meV_per_atom": 0, "band_gap_eV": 1.27, "band_gap_with_spin_orbit_eV": 1.03, "magnetic_order": "antiferromagnetic"}, "notes_on_the_results": {"notes": ["HSE06 with spin–orbit coupling isn't set up here for magnets. The change that the coupling makes in r²SCAN+rVV10 would leave a gap of 2.42 eV, but what it does to this partly filled shell there needn't hold in HSE06."]}, "run_times": {"this_property": ["HSE06 single point with band energies, 2 runs (16 atoms, 20 k-points, bands at 6 k-points, spin-polarised): 12 to 13 min each on 16 vCPUs (Intel Xeon).", "PBEsol+U single point, 2 runs (16 atoms, 6 k-points, spin-polarised): 34 to 64 s each on 4 vCPUs (Intel Xeon).", "PBEsol+U search for the lowest filling of the orbitals (16 atoms, 6 k-points, spin-polarised, light settings): 35 s on 4 vCPUs (Intel Xeon).", "Together these used 6.9 vCPU-hours."]}}